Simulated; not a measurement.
{"formula": "Ti8C3O3N", "space_group": "R-3m", "property": "Bader charges", "method": {"name": "r²SCAN, with Bader's analysis of the density", "program": "our DFT code", "known_error": "In our tests on over 100 crystals, our DFT code's and VASP's mean charges of an element differed by 0.01 e in the median, and by about 0.3 e at most, in perchlorates, where our DFT code's match a calculation with all the electrons."}, "notes": ["Sites are numbered by element in the order of the structure's list, and are given only where an element's atoms differ by 0.05 e or more.", "A Bader charge is not an oxidation state: in a salt it's usually smaller, and in an alloy it also counts how the atoms share the space.", "Our own script averages the atoms' charges, and gives any maximum of the density on a bond between two like atoms of a non-metal or metalloid to those atoms.", "Electrons between the atoms, as in an electride, count as an atom's unless the density has a maximum there."], "values": {"mean_charges_e": {"Ti": 1.57, "C": -2.1, "O": -1.48, "N": -1.81}, "charges_of_unlike_sites_e": {"Ti1": 1.75, "Ti2": 1.51}, "mean_basin_volumes_Å3": {"Ti": 9.4, "C": 12.6, "O": 11.1, "N": 11.0}}, "structure": {"cell": {"a": 6.067, "c": 14.794}, "sites": [["Ti", "6c", 0, 0, 0.2415], ["Ti", "18h", 0.1656, 0.8344, 0.5779], ["C", "9d", 0.5, 0, 0.5], ["O", "9e", 0.5, 0, 0], ["N", "3b", 0, 0, 0.5]], "relaxed_in": "r²SCAN", "starting_structure": "a calculated one from the Alexandria database"}, "ground_state": {"method": "r²SCAN", "program": "our DFT code", "energy_above_hull_meV_per_atom": 25, "magnetic_order": "none"}, "run_times": {"this_property": ["Our DFT code, r²SCAN single point with Bader charges (15 atoms, 8×8×8 k-mesh): 34 s on 4 vCPUs (AMD EPYC)."]}}